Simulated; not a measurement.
{"formula": "Cs2LiCo(CN)6", "space_group": "Fm-3m", "property": "surface energy and band edges", "of": {"face": "(3 1 1)", "terminations": ["N, with C at 1.05 Å, Li at 1.17 Å, 2 N at 1.83 Å, Cs at 1.95 Å, 2 C at 2.18 Å and Co at 2.74 Å beneath it as cut", "N, with C at 1.05 Å, 2 N at 1.83 Å, Cs at 1.95 Å, 2 C at 2.18 Å and Co at 2.74 Å beneath it as cut"]}, "method": {"name": "r²SCAN on a slab", "program": "dft"}, "notes": ["The cut isn't flat, but goes round some atoms.", "The cut breaks 19.8 Cs–C (3.77 Å), 19.8 Cs–N (3.72 Å) and 5.5 Li–N (2.20 Å) bonds per nm², for the two new faces together.", "The slab's two sides differ, so its energy and stress are their means, and any pair of numbers is in the order of the terminations.", "The slab is bare and stoichiometric. A learned potential (PET-OMat) chose its cut.", "The remaining notes are on the crystal's structure and ground state.", "The gap in r²SCAN is typically 20 to 30% too narrow, by our tests.", "r²SCAN puts the magnetic metals Cr, Fe and Co too low in energy beside many of their compounds, so this crystal's energy above the hull may be too high."], "caution": "Some of these results are doubtful; see the notes after them.", "structure": {"cell": {"a": 10.463}, "sites": [["Cs", "8c", 0.25, 0.25, 0.25], ["Li", "4a", 0, 0, 0], ["Co", "4b", 0.5, 0.5, 0.5], ["C", "24e", 0.3213, 0, 0], ["N", "24e", 0.2103, 0, 0]], "relaxed_in": "r²SCAN", "starting_structure": "a calculated one from the Materials Project", "slab": {"atoms": 96, "thickness_A": 18.9, "surface_cell": {"a": 7.4, "b": 12.81, "gamma": 106.8}}}, "values": {"mean_surface_energy_J_per_m2": null, "ionisation_energy_eV": null, "electron_affinity_eV": null}, "ground_state": {"method": "r²SCAN", "program": "dft", "energy_above_hull_meV_per_atom": 49, "magnetic_order": "none"}, "notes_on_the_results": {"notes": ["As cut, the slab has an electric field inside, from a polar cut or from charge that passes between its sides, and it wasn't relaxed. Another termination of this face needn't have one. Such a field tilts a slab's levels, and makes its energy depend on its thickness. So its figures are unreliable, and none is given as a value."], "on_the_method": {"known_error": "None applies, since it gives no value."}}, "run_times": {"this_property": ["The learned potential PET-OMat, first guess at the structure, which DFT may not use (16 atoms): 10 s on 4 vCPUs (AMD EPYC).", "The learned potential PET-OMat, screening and relaxations of candidate slabs, 5 runs: from 3.3 min to 15 min (both of those: at most 128 atoms, 1 face) on 16 vCPUs, summing to 41 min.", "r²SCAN relaxation in a fixed cell, 3 runs (6 k-points, cell with vacuum): from 21 s (48 atoms, 5 steps) to 37 s (64 atoms, 5 steps) on 16 vCPUs (AMD EPYC), summing to 92 s.", "r²SCAN single point, 7 runs: from 17 s (48 atoms, 6 k-points, cell with vacuum) to 6.2 min (96 atoms, 64 k-points, cell with vacuum) on 16 vCPUs (AMD EPYC), summing to 12 min.", "r²SCAN single point, 5 runs: from 12 s (16 atoms, 42 k-points) to 39 s (48 atoms, 4 k-points, cell with vacuum) on 4 vCPUs (AMD EPYC), summing to 1.8 min.", "r²SCAN single point with band energies (80 atoms, 6 k-points, bands at 14 k-points, cell with vacuum): 45 s on 16 vCPUs (AMD EPYC).", "r²SCAN single point with band energies, 2 runs (16 atoms, bands at 1 k-point): 5 s (16 k-points) and 6 s (3×3×3 k-mesh) on 4 vCPUs (AMD EPYC).", "HSE06 single point with band energies (16 atoms, 16 k-points, bands at 1 k-point): 8 s on 16 vCPUs (AMD EPYC).", "HSE06 single point (48 atoms, 4 k-points, cell with vacuum): 69 s on 16 vCPUs (AMD EPYC).", "Together these used 15 vCPU-hours.", "These runs were for 4 cuts of its faces together."]}}